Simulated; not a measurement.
{"formula": "PbCdMn2F8", "space_group": "Cmmm", "property": "refractive index and optical absorption", "method": {"name": "r²SCAN+U by independent particles, moved to HSE06's gap, without excitons, local fields, phonons or spin–orbit coupling", "program": "dft", "known_error": "We have no test on magnets, and in our tests on 54 other crystals with direct gaps over 1.2 eV, it missed the refractive index measured below the gap by 3% on average."}, "notes": ["In a magnet one shift for all transitions is crude, and those within an ion's own shell, which colour many such crystals, are missing. If p, d or f levels of Pb form a band edge, spin–orbit coupling mixes them, which can brighten a weak or forbidden transition, though not one that parity forbids, and can shrink the spread between polarisations.", "Spin–orbit coupling, which is left out, narrows the band gap by an estimated 0.09 eV, and may move the onsets by as much.", "The onsets share the error of HSE06's gap. In our tests on 44 magnetic insulators of 3d metals, HSE06 missed the measured gap, mostly an edge of absorption, by 0.7 eV on average, and was usually too wide.", "The remaining notes are on the crystal's structure and ground state.", "In our tests on five chlorides and bromides, the gap in r²SCAN with a U was up to 1.5 eV too narrow. We have tested no fluoride, whose gap may be several eV too narrow.", "r²SCAN+U can choose the wrong magnetic order, or give one to a crystal that really has none."], "values": {"refractive_index_at_long_wavelengths": 1.6, "electronic_permittivity": 2.55, "refractive_index_at_589_nm": 1.62, "refractive_index_at_589_nm_by_polarisation": {"along a": 1.61, "along b": 1.61, "along c": 1.64}, "birefringence_at_long_wavelengths": 0.031, "birefringence_at_589_nm": 0.033, "abbe_number": 40, "onset_of_direct_absorption_at_1_per_μm_eV": 4.59, "onset_above_band_gap_eV": 0.27, "onset_of_direct_absorption_at_10_per_μm_eV": 5.56, "direct_absorption_at_589_nm_per_μm": 0, "efficiency_of_an_ideal_solar_cell_0.5_μm_thick_by_direct_absorption_percent": 0.0}, "structure": {"cell": {"a": 7.25, "b": 7.309, "c": 6.952}, "sites": [["Pb", "2a", 0, 0, 0], ["Cd", "2d", 0, 0, 0.5], ["Mn", "4l", 0, 0.5, 0.2583], ["F", "4i", 0, 0.3287, 0], ["F", "4j", 0, 0.3111, 0.5], ["F", "8o", 0.2131, 0, 0.2697]], "relaxed_in": "r²SCAN+U (U = 1.7 eV on Mn)", "starting_structure": "a calculated one from the Alexandria database"}, "ground_state": {"method": "r²SCAN+U", "program": "dft", "energy_above_hull_meV_per_atom": 56, "magnetic_order": "antiferromagnetic"}, "notes_on_the_results": {"notes": ["Every transition is moved up by 1.05 eV, which makes the least direct gap 4.42 eV, as in HSE06. The band gap in HSE06 is 4.32 eV, and without phonons nothing is absorbed between the two.", "The transition across r²SCAN+U's least direct gap is forbidden or nearly so: its Kane energy 2|p|²/m is under 0.01 eV. The first transition at that point whose mean Kane energy is 1 eV or more lies 1.29 eV higher.", "Some polarisation reaches 1 per μm at 4.54 eV, and at 5.05 eV all of them do, a spread of 0.51 eV. By axis, it is first reached at 4.61 eV along a, 5.05 eV along b and 4.54 eV along c.", "Up to 11 eV, the mean ε₂, smoothed by 0.1 eV, has peaks of 1.4 at 6.4 eV, 2.2 at 8.1 eV and 2.2 at 10.1 eV."]}, "run_times": {"this_property": ["HSE06 single point with band energies (24 atoms, 16 k-points, bands at 4 k-points, spin-polarised): 50 s on 16 vCPUs (Intel Xeon).", "r²SCAN+U single point with independent-particle optics (24 atoms, 5×5×5 k-mesh, 217 bands, k·p interpolation between the k-points, spin-polarised): 1.7 min on 16 vCPUs (Intel Xeon).", "r²SCAN+U single point with independent-particle optics (24 atoms, 5×5×5 k-mesh, 1 k-point for the optics, 60 empty bands, spin-polarised): 30 s on 16 vCPUs (Intel Xeon).", "Together these used 48 vCPU-minutes."]}}